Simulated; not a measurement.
{"property": "binding energies and charge levels of a defect pair", "host": "SiGe, ordered as zinc blende (the real alloy is random)", "formula": "SiGe", "space_group": "F-43m", "defect": "a vacancy of Si next to an interstitial H", "symbol": "v_Si–H_i", "method": "The defects' values and the gaps are calculated by DFT, and not measured. The main ones are the hybrid HSE06's, with r²SCAN's beside them where those were obtained. The program is the DFT code (and for some runs version 0.2.0), a plane-wave PAW code, at 420 eV, with one mean-value k-point in each supercell. In every functional the cell is held at r²SCAN's lattice, and the host's sites and the distances between them are r²SCAN's. At each charge r²SCAN relaxed many starts in the small cell (sites, bonds made or broken, spins and random moves), and the best of those in the main cell. HSE06 then relaxed the best few at the charges that might be stable, with further starts where a carrier might settle on one atom. In the main cell the lowest states' energies add r²SCAN's change from that k-point to a 2×2×2 mesh. Charged cells have Kumagai and Oba's correction (Phys. Rev. B 89, 195205), by our own code, with the static permittivity. Band edges are the perfect crystal's in the same functional, a hybrid's from a coarse mesh plus r²SCAN's change to a fine one, and they aren't shifted to the measured gap. As a check of the size, r²SCAN's lowest structures were relaxed again in the large cell. There is no spin–orbit coupling, dispersion term or vibrational energy. Each run's spin is collinear and fixed. Open shells with no net spin were tried only on dangling bonds in a covalent crystal, or where some moments had turned over by themselves. Holes on separate anions were mostly tried only with parallel spins, so their net spin is undecided.", "known_error": "Against 60 measured levels of pairs, most of them in Si and none a deep one in an oxide, this method's HSE06 missed by 0.09 eV on average and by at most 0.42, so close levels or spins may be in the wrong order, and 14 of the 60 came out metastable or at or beyond a band's edge. Against 18 measured binding energies HSE06 missed by 0.21 eV on average and by at most 0.74, nearly always binding too strongly. Other functionals' values weren't checked against measurements. Levels in wide-gap oxides and nitrides are probably less sure, since they move with the share of exact exchange. The large cell moved about 95% of r²SCAN's levels and bindings by 0.09 eV or less, though it tends to move a layered host's further. Searching 61 defects again, with three times the random moves, found a lower state in HSE06 for 5 of them, by 0.2 to 0.5 eV, and at 7 of 183 stable charges.", "definitions": "The two parts are nearest neighbours of their kinds of site, and an interstitial lies beside its partner or on an atom beside it. A binding energy is the separate parts' energy less the pair's, so it's positive where they attract. At a fixed charge the parts share it in the cheapest way that their counted states allow, which may leave a hole (h⁺) or an electron (e⁻) to the crystal. At a given Fermi level each has its own stable charge, and electrons come and go at that level. A neutral defect is the lowest of its neutral state and its charged ones with their carriers given to the crystal, at the band's edge or self-trapped. Each charge has the lowest sites, shape and spin that were found for it, so a level may join states on unlike sites. Levels are thermodynamic. Stable charges, structures and unlabelled values are HSE06's. A level at or just beyond an edge is of a localised state, and may lie inside the real gap, above all where HSE06's is too narrow. Another functional's values are for the same charges, from its own valence band, and may lie outside its own gap. They're left out where no such state was obtained in it, or its lowest isn't counted. A state isn't counted if a carrier has over 30% of its weight spread on the far half of the atoms, so shallow, hydrogen-like levels are missing, and such a donor or acceptor shows as charged across the gap. Nor is one in which the host breaks down at an extreme charge, by joining its anions with more holes than the parts bring or by further atoms leaving their sites, though most that have a milder charge's shape do count, as do most pairs with v_O at +2. Such states weren't searched in full. A state's energy is its cell's less the perfect cell's, with its electrons exchanged at the valence band's top and no reservoir for its atoms. Its nearest atoms are in Å from its middle. An atom's moment is the spin in its share of the cell, which can be a neighbour's dangling bond's. A small v is a vacancy.", "notes_with_values_in_HSE06_unless_they_name_another_method": ["Some of these results are doubtful; see the notes after them."], "band_gap_eV": {"HSE06": 1.1, "r2SCAN": 0.77}, "binding_energies": {"at_fixed_charge": [{"reaction": "v_Si(0) + H_i(+1) → v_Si–H_i(+1)", "binding_eV": {"HSE06": 1.62, "r2SCAN": 1.65, "r2SCAN_in_the_large_cell": 1.74}}, {"reaction": "v_Si(-1) + H_i(+1) → v_Si–H_i(0)", "binding_eV": {"HSE06": 1.89, "r2SCAN": 1.88, "r2SCAN_in_the_large_cell": 1.91}}, {"reaction": "v_Si(0) + H_i(-1) → v_Si–H_i(-1)", "binding_eV": {"HSE06": 2.07, "r2SCAN": 1.97, "r2SCAN_in_the_large_cell": 1.93}}, {"reaction": "v_Si(-1) + H_i(-1) → v_Si–H_i(-2)", "binding_eV": {"HSE06": 1.59, "r2SCAN": 1.53, "r2SCAN_in_the_large_cell": 1.54}}, {"reaction": "v_Si(-2) + H_i(-1) → v_Si–H_i(-3)", "binding_eV": {"HSE06": 1.37, "r2SCAN": 1.28, "r2SCAN_in_the_large_cell": 1.27}}], "by_fermi_level_in_HSE06": [{"fermi_level": "the valence band's top", "reaction": "v_Si(+1) + H_i(+1) + e⁻ → v_Si–H_i(+1)", "binding_eV": {"HSE06": 1.48}}, {"fermi_level": "mid-gap", "reaction": "v_Si(-1) + H_i(-1) → v_Si–H_i(-1) + e⁻", "binding_eV": {"HSE06": 1.89}}, {"fermi_level": "the conduction band's bottom", "reaction": "v_Si(-3) + H_i(-1) → v_Si–H_i(-3) + e⁻", "binding_eV": {"HSE06": 1.32}}], "between_neutral_defects_in_HSE06": {"binding_eV": {"HSE06": 2.32}, "with_their_carriers_in_the_crystal": []}}, "stable_charges_in_HSE06": [1, 0, -1, -2, -3], "charge_transition_levels": [{"transition": "(+1/0)", "above_valence_band_eV": {"HSE06": 0.1, "r2SCAN": -0.02, "r2SCAN_in_the_large_cell": 0.06}, "below_conduction_band_in_HSE06_eV": 1.0}, {"transition": "(0/-1)", "above_valence_band_eV": {"HSE06": 0.44, "r2SCAN": 0.28, "r2SCAN_in_the_large_cell": 0.32}, "below_conduction_band_in_HSE06_eV": 0.65}, {"transition": "(-1/-2)", "above_valence_band_eV": {"HSE06": 0.84, "r2SCAN": 0.65, "r2SCAN_in_the_large_cell": 0.63}, "below_conduction_band_in_HSE06_eV": 0.25}, {"transition": "(-2/-3)", "above_valence_band_eV": {"HSE06": 1.08, "r2SCAN": 0.91, "r2SCAN_in_the_large_cell": 0.9}, "below_conduction_band_in_HSE06_eV": 0.01}], "parts_alone": {"v_Si": {"stable_charges_in_HSE06": [1, 0, -1, -2, -3], "charge_transition_levels": [{"transition": "(+1/0)", "above_valence_band_eV": {"HSE06": 0.14, "r2SCAN": 0.04, "r2SCAN_in_the_large_cell": 0.07}, "below_conduction_band_in_HSE06_eV": 0.96}, {"transition": "(0/-1)", "above_valence_band_eV": {"HSE06": 0.37, "r2SCAN": 0.22, "r2SCAN_in_the_large_cell": 0.24}, "below_conduction_band_in_HSE06_eV": 0.73}, {"transition": "(-1/-2)", "above_valence_band_eV": {"HSE06": 0.86, "r2SCAN": 0.65, "r2SCAN_in_the_large_cell": 0.63}, "below_conduction_band_in_HSE06_eV": 0.24}, {"transition": "(-2/-3)", "above_valence_band_eV": {"HSE06": 1.04, "r2SCAN": 0.86, "r2SCAN_in_the_large_cell": 0.86}, "below_conduction_band_in_HSE06_eV": 0.06}], "levels_at_or_just_beyond_an_edge_in_HSE06": [{"transition": "(+2/+1)", "above_valence_band_eV": {"HSE06": -0.06, "r2SCAN": -0.26, "r2SCAN_in_the_large_cell": -0.21}, "below_conduction_band_in_HSE06_eV": 1.16}]}, "H_i": {"stable_charges_in_HSE06": [1, -1], "charge_transition_levels": [{"transition": "(+1/-1)", "above_valence_band_eV": {"HSE06": 0.49, "r2SCAN": 0.29, "r2SCAN_in_the_large_cell": 0.29}, "below_conduction_band_in_HSE06_eV": 0.6}], "levels_of_metastable_charges_between": [{"transition": "(+1/0)", "above_valence_band_eV": {"HSE06": 0.8, "r2SCAN": 0.55, "r2SCAN_in_the_large_cell": 0.52}, "below_conduction_band_in_HSE06_eV": 0.3}, {"transition": "(0/-1)", "above_valence_band_eV": {"HSE06": 0.19, "r2SCAN": 0.03, "r2SCAN_in_the_large_cell": 0.06}, "below_conduction_band_in_HSE06_eV": 0.91}]}}, "states": [{"method": "HSE06, with r²SCAN's change to the finer mesh in its energy", "charge": 1, "stable_for_fermi_levels_eV": [0.0, 0.1], "net_spin_μB": 0, "structure": "One H lies between the sites, with 1 Ge at 1.53 Å. A 4-fold site of Si is empty, 1.02 Å from the H.", "energy_eV": {"HSE06": 623.338}, "of_which_Kumagai_Oba_correction_eV": 0.02, "nearest_atoms": ["H 0.29 -0.30 0.29", "Ge 1.18 -1.18 1.18", "Ge -1.67 1.68 0.96", "Ge 0.96 1.68 -1.67", "Ge -1.68 -0.97 -1.68", "Si -0.27 -2.52 2.52", "Si 2.52 -2.52 -0.27", "Si 2.52 0.28 2.52"]}, {"method": "HSE06, with r²SCAN's change to the finer mesh in its energy", "charge": 0, "stable_for_fermi_levels_eV": [0.1, 0.44], "net_spin_μB": 1, "structure": "One H lies between the sites, with 1 Ge at 1.53 Å. A 4-fold site of Si is empty, 1.03 Å from the H. Its largest moments, in μB, are 0.43 on Ge.", "energy_eV": {"HSE06": 623.437}, "of_which_Kumagai_Oba_correction_eV": 0, "nearest_atoms": ["H 0.33 -0.28 0.28", "Ge 1.16 -1.19 1.19", "Ge -1.72 -0.84 -1.45", "Ge -1.72 1.46 0.84", "Ge 1.01 1.66 -1.66", "Si 2.50 -2.53 -0.26", "Si 2.49 0.26 2.53", "Si -0.32 -2.51 2.52"]}, {"method": "HSE06, with r²SCAN's change to the finer mesh in its energy", "charge": -1, "stable_for_fermi_levels_eV": [0.44, 0.84], "net_spin_μB": 2, "structure": "One H lies between the sites, with 1 Ge at 1.54 Å. A 4-fold site of Si is empty, 1.01 Å from the H. Its largest moments, in μB, are 0.31 on Ge, 0.30 on Ge and 0.30 on Ge.", "energy_eV": {"HSE06": 623.877}, "of_which_Kumagai_Oba_correction_eV": 0.14, "nearest_atoms": ["H 0.28 -0.30 0.30", "Ge 1.19 -1.17 1.17", "Ge -1.57 1.58 0.90", "Ge -1.57 -0.91 -1.58", "Ge 0.93 1.59 -1.59", "Si -0.27 -2.51 2.51", "Si 2.52 0.29 2.51", "Si 2.52 -2.51 -0.29"], "next_state_found": {"method": "HSE06, with r²SCAN's change to the finer mesh in its energy", "higher_by_eV": {"HSE06": 0.07}, "net_spin_μB": 0, "structure": "One H lies between the sites, with 1 Ge at 1.54 Å. A 4-fold site of Si is empty, 1.01 Å from the H. Its largest moments, in μB, are -0.34 on Ge and 0.34 on Ge. With opposed moments it may be a broken-symmetry stand-in, in which case the true spin state and the gaps to other spins may differ."}}, {"method": "HSE06, with r²SCAN's change to the finer mesh in its energy", "charge": -2, "stable_for_fermi_levels_eV": [0.84, 1.08], "net_spin_μB": 1, "structure": "One H lies between the sites, with 1 Ge at 1.54 Å. A 4-fold site of Si is empty, 1.02 Å from the H. Its largest moments, in μB, are 0.21 on Ge and 0.20 on Ge.", "energy_eV": {"HSE06": 624.72}, "of_which_Kumagai_Oba_correction_eV": 0.446, "nearest_atoms": ["H 0.34 0.27 -0.27", "Ge 1.14 1.20 -1.20", "Ge 0.81 -1.47 1.46", "Ge -1.64 0.87 1.44", "Ge -1.65 -1.45 -0.88", "Si 2.47 -0.26 -2.53", "Si 2.47 2.53 0.26", "Si -0.35 2.52 -2.52"]}, {"method": "HSE06, with r²SCAN's change to the finer mesh in its energy", "charge": -3, "stable_for_fermi_levels_eV": [1.08, 1.1], "net_spin_μB": 0, "structure": "One H lies between the sites, with 1 Ge at 1.54 Å. A 4-fold site of Si is empty, 1.01 Å from the H.", "energy_eV": {"HSE06": 625.8}, "of_which_Kumagai_Oba_correction_eV": 0.919, "nearest_atoms": ["H -0.28 -0.31 -0.28", "Ge -1.18 -1.17 -1.18", "Ge 1.45 -0.81 1.44", "Ge 1.48 1.48 -0.87", "Ge -0.87 1.48 1.48", "Si -2.52 -2.48 0.28", "Si 0.29 -2.48 -2.52", "Si -2.50 0.32 -2.50"]}], "search": {"charges_tried": [-5, -4, -3, -2, -1, 0, 1, 2, 3], "r2SCAN_relaxations_in_the_small_cell": 579, "r2SCAN_relaxations_in_the_main_cell": 63, "HSE06_relaxations": 14}, "host_crystal": {"lattice": "relaxed in r²SCAN", "primitive_cell_Å": ["2.7725 -2.7725 0.0000", "-2.7725 0.0000 -2.7724", "2.7725 2.7725 0.0000"], "atoms_Å": ["Ge 2.7725 2.7725 0.0000", "Si 1.3863 -1.3863 -1.3862"], "static_permittivity_in_r2SCAN_xx_yy_zz": [13.0, 13.0, 13.0], "supercells": {"small": {"atoms": 64, "nearest_image_Å": 11.1}, "main": {"atoms": 216, "nearest_image_Å": 16.6, "matrix": [[3, 6, 3], [3, 0, 3], [3, 0, -3]], "k_point": [0.23, -0.23, -0.25]}, "large": {"atoms": 512, "nearest_image_Å": 22.2}}}, "notes_on_the_results": {"notes_with_values_in_HSE06_unless_they_name_another_method": ["v_Si–H_i(-1) has another spin within 0.1 eV, so its spin is undecided.", "v_Si(0) has another spin within 0.1 eV, so its spin is undecided.", "v_Si(-2) has another spin within 0.1 eV, so its spin is undecided."]}, "run_times": ["search of many r²SCAN relaxations, four at a time, in the small cell, 14 runs (63 to 65 atoms): 944 to 1,921 s each on 16 vCPUs (AMD EPYC).", "r²SCAN relaxation, in the main cell, 64 runs: 5 to 20 s each on one H100.", "HSE06 band edges, in the primitive cell (2 atoms): 12 s on 32 vCPUs (AMD EPYC).", "r²SCAN band edges, in the primitive cell, 2 runs (2 atoms): 7 to 19 s each on 32 vCPUs (AMD EPYC).", "HSE06 relaxation, in the main cell, 15 runs: 10 to 91 s each on one H100.", "r²SCAN single point, in the main cell on 2×2×2 k-points, 18 runs: 7 to 18 s each on one H100.", "r²SCAN single point, in the main cell, 7 runs: 4 to 6 s each on one H100.", "r²SCAN relaxation, in the large cell, 6 runs: 13 to 35 s each on one H100."]}